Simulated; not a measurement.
{"formula": "AlP", "space_group": "F-43m", "property": "sound speeds, the Debye temperature, and rough estimates of the thermal conductivity", "method": {"name": "Christoffel's equation for sound, starting from the crystal as relaxed in PBEsol", "program": "dft", "run_in": "PBEsol", "by_quantity": ["Debye temperature, longitudinal speed of sound, transverse speed of sound: PBEsol, from the elastic constants"], "in_general": "The elastic constants, from strained cells in the ground state's own method, give the speeds and the Debye temperature. Cahill's model gives the conductivity of a glass, and Slack's formula a rough one for the crystal, with no scattering calculated and the anharmonicity guessed from Poisson's ratio. In our test on 51 measured crystals, with r²SCAN's elastic constants, Slack's was typically off by a factor of 2.6, either way. The ground state's own program gives the stresses. Our own scripts fit the elastic constants to them, and apply the published formulas."}, "structure": {"cell": {"a": 5.471}, "sites": [["Al", "4a", 0, 0, 0], ["P", "4c", 0.25, 0.25, 0.25]], "relaxed_in": "PBEsol", "starting_structure": "a measured one from the Crystallography Open Database"}, "values": {"longitudinal_sound_speed_of_a_polycrystal_in_km/s": 7.92, "shear_sound_speed_of_a_polycrystal_in_km/s": 4.41, "Debye_mean_of_the_sound_speeds_in_km/s": 4.87, "highest_sound_speed_in_any_direction_in_km/s": 8.4, "lowest_sound_speed_in_any_direction_in_km/s": 3.62, "acoustic_impedance_of_a_polycrystal_in_MRayl": 18.6, "Debye_temperature_from_the_elastic_constants_in_K": 530, "least_lattice_thermal_conductivity_at_300_K_by_Cahill's_model_in_W/(m_K)": 1.02, "lattice_thermal_conductivity_at_300_K_by_Slack's_formula_in_W/(m_K)": 29.3}, "notes_on_the_results": {"notes": ["Sound, from the elastic constants by the DFT code's PBEsol: in a polycrystal 7.92 km/s lengthwise and 4.41 in shear, from a bulk modulus of 86.7 GPa, a shear modulus of 45.7 GPa and a density of 2.35 g/cm³. Its acoustic impedance is 18.6 MRayl.", "The three waves' speeds in km/s are 7.37, 5.03 and 5.03 along a. Over all directions they range from 3.62 to 8.40.", "Debye temperature: 530 K, from a mean speed of 4.87 km/s, which is over the single crystal's directions and weights the slowest waves most.", "Cahill's model gives 1.02 W/(m K) at 300 K for the conductivity that its lattice would have as a glass, which is roughly the least that it could have.", "Slack's formula gives 29 W/(m K) at 300 K, for 2 atoms in the primitive cell and a Grüneisen parameter of 1.63, which is only guessed from Poisson's ratio, 0.28. No scattering of phonons was calculated."]}, "run_times": {"this_calculation": ["PBEsol relaxation in a fixed cell for the elastic constants, 2 runs (2 atoms, 432 k-points, 3 steps): 2 s each on 4 vCPUs (Intel Xeon)."]}}